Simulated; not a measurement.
{"formula": "CsNiPaTe3", "space_group": "P2_1/m", "property": "orbital make-up of the electronic states", "method": {"name": "r²SCAN+rVV10, with Löwdin's projections of the states", "program": "our DFT code", "known_error": "In our tests on 61 crystals, our DFT code and VASP agreed within 0.05 eV on a centre and 1 point on a share nine times in ten, but another choice of orbitals often changes a share by 10 to 60% of itself, and typically moves a centre by 0.1 eV, or by 0.3 for an early metal's d and 0.7 for a metal's p."}, "notes": ["Our DFT code projects the states on free atoms' orbitals, made orthogonal by Löwdin's method, and our own script averages over energy, so counts and shares are approximate.", "A shell's centre is the mean energy of the middle 80% of its filled states, over all its element's atoms, and its marks are the means around their 10% and 90% points. Its count includes its share of the bonds, so a formally empty shell has one too.", "Energies are from the Fermi level, and states are counted down to −12 eV, or −17 for Cs 5p, Pa 6d, Te 5s and Te 5p. A shell may have gaps between its marks, so its centre is a mean and needn't be a level. Weight in a distant band can pull a mark far out, and the centre too.", "In reality the 5f states of Pa are much changed by spin–orbit coupling and by correlation, which are left out, so their figures are only a rough guide.", "Densities of states are of both spins, and are converged to about 5%, except beside narrow peaks and in dips. Those at the Fermi level are averaged over about 0.1 eV, so beside a steep edge they take in its tail.", "The empty d shell of Cs isn't projected on, though those of Ca, Sr and Ba are. So the other atoms' figures take in part of that weight, and can read up to about a fifth higher than they would beside one of those three.", "The rest of the states lies in shells that aren't named, such as most elements' outer s, or in no orbital, as between the atoms. Most metals' empty p shells aren't projected on, so their neighbours' counts and shares take in part of that weight.", "The d shell of Pa is wide enough to take in part of the neighbours' states, so its weight in the filled states and at the Fermi level can be too high.", "These states are calculated without spin–orbit coupling, which would split Cs 5p and Te 5p.", "The remaining notes are on the crystal's structure and ground state.", "Few compounds of Pa have been made, so a missing competing phase is likelier than usual.", "DFT can miss strong correlation in the 5f bands of protactinium, so the real states at the Fermi level may be quite different."], "caution": "The crystal's structure or ground state is in some doubt; see the notes after the results.", "values": {"filled_shells": {"Cs 5p": {"electrons_per_atom": 6.0, "centre_eV": -9.7, "lower_mark_eV": -10.1, "upper_mark_eV": -9.5}, "Ni 3d": {"electrons_per_atom": 8.9, "centre_eV": -1.73, "lower_mark_eV": -3.3, "upper_mark_eV": -0.8}, "Pa 6d": {"electrons_per_atom": 3.1, "centre_eV": null, "lower_mark_eV": null, "upper_mark_eV": -1.1}, "Pa 5f": {"electrons_per_atom": 1.7, "centre_eV": -1.65, "lower_mark_eV": -3.4, "upper_mark_eV": -0.4}, "Te 5s": {"electrons_per_atom": 1.7, "centre_eV": -11.47, "lower_mark_eV": -12.0, "upper_mark_eV": -9.2}, "Te 5p": {"electrons_per_atom": 4.4, "centre_eV": -3.07, "lower_mark_eV": -4.6, "upper_mark_eV": -1.4}}, "states_at_the_fermi_level_per_eV_per_atom": 0.34, "mean_states_per_eV_per_atom_in_ranges_from_the_fermi_level": {"−1.5 to 0 eV": 0.77, "−0.3 to 0 eV": 0.15, "0 to 0.3 eV": 0.87, "0 to 1.5 eV": 1.62}, "shares_at_the_fermi_level_percent": {"Pa 5f": 67, "Pa 6d": 12, "Ni 3d": 10, "Te 5p": 8, "the rest": 3}, "states_at_the_fermi_level_per_eV_per_atom_of_its_element": {"Ni 3d": 0.21, "Pa 6d": 0.24, "Pa 5f": 1.36, "Te 5s": 0.002, "Te 5p": 0.057}}, "structure": {"cell": {"a": 10.223, "b": 4.161, "c": 10.674, "beta": 115.02}, "sites": [["Cs", "2e", 0.2362, 0.25, 0.2741], ["Ni", "2e", 0.113, 0.25, 0.6486], ["Pa", "2e", 0.7037, 0.25, 0.1656], ["Te", "2e", 0.1044, 0.25, 0.8809], ["Te", "2e", 0.5258, 0.25, 0.8436], ["Te", "2e", 0.8333, 0.25, 0.4679]], "relaxed_in": "r²SCAN+rVV10", "starting_structure": "a calculated one from the Alexandria database"}, "ground_state": {"method": "r²SCAN+rVV10", "program": "our DFT code", "energy_above_hull_meV_per_atom": 47, "magnetic_order": "ferrimagnetic", "kind_of_order_is_decided_in_this_method": false}, "notes_on_the_results": {"notes": ["Part of Pa 6d lies far down, among the s bands, which pull its lower mark down to −10.4 eV, and can pull its centre too, which comes out at −3.77 eV, so neither is given as a value.", "Within 1.5 eV of the Fermi level the density of states, per eV and atom and averaged over about 0.1 eV, is highest (3.11) at +0.65 eV. It stays above half of that from +0.28 to +1.03 eV. Within 1.5 eV of the Fermi level it is lowest (0.12) at −0.25 eV.", "The remaining notes are on the crystal's structure and ground state.", "DFT often gives a metal weak moments that the real one lacks, so this one's may not be real.", "Spin–orbit coupling takes the ground state's density of states at the Fermi level from 0.34 to 0.51 per eV per atom. So large a change may come from a sharp peak, and is then unreliable.", "Spin–orbit coupling takes the ground state's largest spin moment from 0.29 to 0.18 μB."]}, "run_times": {"this_property": ["Our DFT code, r²SCAN+rVV10 single point with density of states (12 atoms, 144 k-points, 784-point k-mesh for the density of states, spin-polarised): 6.1 min on 16 vCPUs (Intel Xeon)."]}}